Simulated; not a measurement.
{"formula": "Np", "space_group": "Pnma", "property": "Bader charges", "method": {"name": "r²SCAN, with Bader's analysis of the density", "program": "our DFT code", "known_error": "In our tests on over 100 crystals, our DFT code's and VASP's mean charges of an element differed by 0.01 e in the median, and by about 0.3 e at most, in perchlorates, where our DFT code's match a calculation with all the electrons."}, "notes": ["Sites are numbered by element in the order of the structure's list, and are given only where an element's atoms differ by 0.05 e or more.", "A Bader charge is not an oxidation state: in a salt it's usually smaller, and in an alloy it also counts how the atoms share the space.", "Our own script averages the atoms' charges, and gives any maximum of the density on a bond between two like atoms of a non-metal or metalloid to those atoms.", "Electrons between the atoms, as in an electride, count as an atom's unless the density has a maximum there.", "The values leave out spin–orbit coupling.", "The remaining notes are on the crystal's structure and ground state.", "DFT can miss strong correlation in the 5f bands of neptunium, so the real states at the Fermi level may be quite different."], "caution": "The crystal's structure or ground state is in some doubt; see the notes after the results.", "structure": {"cell": {"a": 6.581, "b": 4.632, "c": 4.769}, "sites": [["Np", "4c", 0.0491, 0.25, 0.2234], ["Np", "4c", 0.319, 0.25, 0.8704]], "relaxed_in": "r²SCAN", "starting_structure": "a measured one from the Crystallography Open Database"}, "values": {"mean_charges_e": {"Np": 0.0}, "charges_of_unlike_sites_e": {"Np1": -0.04, "Np2": 0.04}, "mean_basin_volumes_Å3": {"Np": 18.2}}, "ground_state": {"method": "r²SCAN", "program": "our DFT code", "energy_above_hull_meV_per_atom": 0, "magnetic_order": "none"}, "notes_on_the_results": {"notes": ["The remaining notes are on the crystal's structure and ground state.", "Its volume ends 5% smaller than in the measured structure from which it began, which is beyond the usual error."]}, "run_times": {"this_property": ["Our DFT code, r²SCAN single point with Bader charges (8 atoms, 640 k-points): 94 s on 4 vCPUs (AMD EPYC)."]}}